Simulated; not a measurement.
{"formula": "Ca3Ag7Al2", "space_group": "R-3m", "property": "Bader charges", "method": {"name": "r²SCAN, with Bader's analysis of the density", "program": "our DFT code", "known_error": "In our tests on over 100 crystals, our DFT code's and VASP's mean charges of an element differed by 0.01 e in the median, and by about 0.3 e at most, in perchlorates, where our DFT code's match a calculation with all the electrons."}, "notes": ["Sites are numbered by element in the order of the structure's list, and are given only where an element's atoms differ by 0.05 e or more.", "A Bader charge is not an oxidation state: in a salt it's usually smaller, and in an alloy it also counts how the atoms share the space.", "Our own script averages the atoms' charges, and gives any maximum of the density on a bond between two like atoms of a non-metal or metalloid to those atoms.", "Electrons between the atoms, as in an electride, count as an atom's unless the density has a maximum there."], "values": {"mean_charges_e": {"Ca": 1.38, "Ag": -0.84, "Al": 0.88}, "charges_of_unlike_sites_e": {"Ag1": -0.66, "Ag2": -0.87}, "mean_basin_volumes_Å3": {"Ca": 15.2, "Ag": 25.1, "Al": 13.9}}, "structure": {"cell": {"a": 5.694, "c": 26.641}, "sites": [["Ca", "3a", 0, 0, 0], ["Ca", "6c", 0, 0, 0.1415], ["Ag", "3b", 0, 0, 0.5], ["Ag", "18h", 0.1657, 0.8343, 0.2536], ["Al", "6c", 0, 0, 0.333]], "relaxed_in": "r²SCAN", "starting_structure": "a calculated one from the Alexandria database"}, "ground_state": {"method": "r²SCAN", "program": "our DFT code", "energy_above_hull_meV_per_atom": 28, "magnetic_order": "none"}, "run_times": {"this_property": ["Our DFT code, r²SCAN single point with Bader charges (12 atoms, 392 k-points): 31 s on 4 vCPUs (AMD EPYC)."]}}